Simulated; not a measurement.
{"formula": "CuMgPdF6", "space_group": "P4_2nm", "property": "band gap and magnetic moments under pressure", "method": {"name": "r²SCAN, from cells of slightly less and more volume with the shape and atoms relaxed, at 0 K", "program": "dft", "known_error": "In our tests of r²SCAN on nine mostly stiff crystals without moments, the gap's dE/d ln V was on average 1.0 eV from the measured one and its dE/dP 7 meV per GPa, though a soft crystal's error per GPa can be many times that, and those tests say nothing of a magnet's slopes."}, "notes": ["The remaining notes are on the crystal's structure and ground state.", "r²SCAN can choose the wrong magnetic order, or give one to a crystal that really has none."], "caution": "Some of these results are doubtful; see the notes after them.", "values": {"gap_slope_with_pressure_meV_per_GPa": -3.7, "gap_slope_with_log_volume_eV": 0.41, "least_direct_gap_slope_with_log_volume_eV": 0.13, "log_moment_slope_with_log_volume": 0.05, "hydrostatic_bulk_modulus_GPa": 111}, "structure": {"cell": {"a": 4.722, "c": 9.682}, "sites": [["Cu", "2a", 0, 0, 0], ["Mg", "2a", 0, 0, 0.3354], ["Pd", "2a", 0, 0, 0.6689], ["F", "4c", 0.1841, 0.1841, 0.174], ["F", "4c", 0.2108, 0.2108, 0.4919], ["F", "4c", 0.2071, 0.2071, 0.8419]], "relaxed_in": "r²SCAN", "starting_structure": "a calculated one from the Alexandria database"}, "ground_state": {"method": "r²SCAN", "program": "dft", "energy_above_hull_meV_per_atom": 39, "band_gap_eV": 0.78, "magnetic_order": "antiferromagnetic", "kind_of_order_is_decided_in_this_method": false}, "notes_on_the_results": {"notes": ["With 2% less and more volume (steps of 0.02 in ln V), and the shape and atoms relaxed, in the same magnetic order, the pressure changes by +2.32 and −2.12 GPa, which is a bulk modulus of 111 GPa. Each 1% of volume changes a by 0.37% and c by 0.26%.", "The r²SCAN gap changes by −8 meV when squeezed and by +8 meV when stretched, so dE/d ln V is 0.41 eV and dE/dP is −3.7 meV per GPa.", "The least direct gap changes by −2 meV when squeezed and by +3 meV when stretched, so its dE/d ln V is 0.13 eV and its dE/dP is −1.2 meV per GPa.", "The integral of the spin density's size, which is 0.32 μB per atom, changes by −0.09% when squeezed and by +0.09% when stretched, so d ln m/d ln V is 0.05.", "Its elastic constants didn't settle whether the structure is mechanically stable, and these results are for it with its symmetry kept.", "A slope of under 1 eV in the volume is within the method's error, so even its sign is unsure.", "The remaining notes are on the crystal's structure and ground state.", "The magnetic order is undecided, since the lowest states are too close to rank with confidence.", "Without a U, the gap in r²SCAN of a compound with moments on an open d shell can be several times too narrow."]}, "run_times": {"this_property": ["r²SCAN relaxation in a fixed cell, 5 runs (18 atoms, 192 k-points, spin-polarised): from 26 s (2 steps) to 43 s (4 steps) on 16 vCPUs (AMD EPYC), summing to 2.9 min.", "r²SCAN single point with band energies, 3 runs (18 atoms, 192 k-points, spin-polarised): from 23 s (bands at 31 k-points) to 25 s (bands at 43 k-points) on 16 vCPUs (AMD EPYC), summing to 72 s.", "Together these used 65 vCPU-minutes."]}}